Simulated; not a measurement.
{"formula": "Tl2Ga2Sb2O7", "space_group": "P-3m1", "property": "electric field gradients and quadrupole couplings", "method": {"name": "r²SCAN", "program": "dft", "known_error": "In our tests on 74 crystals, 83 quadrupole couplings of various elements lay typically 10% from the measured ones, and within 25% four times in five, though small ones can be far off."}, "notes": ["The gradients are for atoms at rest. Vzz is the tensor's principal value of largest size. A coupling is the size of eQVzz/h, for the isotope's tabulated quadrupole moment Q (Stone, IAEA, INDC(NDS)-0833, 2021). A site's number counts its element's sites in the structure's order.", "Spin–orbit coupling is left out, which can move the gradients at and beside Tl and Sb. In our tests it moved some heavy elements' by next to nothing, and Bi's in Bi₂Se₃ by over half.", "We haven't compared a gradient at Tl with measurement, so the known error doesn't cover it.", "The remaining notes are on the crystal's structure and ground state.", "The gap in r²SCAN is typically 20 to 30% too narrow, by our tests."], "values": {"sites": {"Tl": {"Vzz_1e21_V_per_m2": 2.1, "asymmetry": 0.0}, "Ga": {"Vzz_1e21_V_per_m2": -1.4, "asymmetry": 0.0, "isotope": "69Ga", "quadrupole_coupling_size_MHz": 5.79, "highest_NQR_line_MHz": 2.9}, "Sb": {"Vzz_1e21_V_per_m2": -33.8, "asymmetry": 0.0, "Vzz_axis": "along c", "isotope": "121Sb", "quadrupole_coupling_size_MHz": 444, "highest_NQR_line_MHz": 133}, "O1": {"Vzz_1e21_V_per_m2": 10.4, "asymmetry": 0.0, "isotope": "17O", "quadrupole_coupling_size_MHz": 6.43, "highest_NQR_line_MHz": 1.93}, "O2": {"Vzz_1e21_V_per_m2": 7.64, "asymmetry": 0.61, "isotope": "17O", "quadrupole_coupling_size_MHz": 4.73, "highest_NQR_line_MHz": 1.34}}}, "structure": {"cell": {"a": 5.778, "c": 8.444}, "sites": [["Tl", "2d", "1/3", "2/3", 0.4098], ["Ga", "2c", 0, 0, 0.2114], ["Sb", "2d", "1/3", "2/3", 0.8398], ["O", "1a", 0, 0, 0], ["O", "6i", 0.1721, 0.8279, 0.7091]], "relaxed_in": "r²SCAN", "starting_structure": "a calculated one, made by putting other elements into a structure from the Materials Project or the Crystallography Open Database and relaxing it with the learned potential PET-OMat"}, "ground_state": {"method": "r²SCAN", "program": "dft", "energy_above_hull_meV_per_atom": 25, "magnetic_order": "none"}, "notes_on_the_results": {"notes": ["By Löwdin's projections, Sb's p orbital along the axis of Vzz holds 0.92 electrons, and the two across it 0.53 each on average. These counts move charge from anions to cations, so they compare only between sites with like neighbours, and to about 0.03 electron. In our tests such counts followed large changes of a gradient, but not always those of about 10%."]}, "run_times": {"this_property": ["r²SCAN single point with electric field gradients (13 atoms, 240 k-points): 20 s on 4 vCPUs (Intel Xeon).", "r²SCAN single point (13 atoms, 240 k-points): 29 s on 4 vCPUs (Intel Xeon).", "Together these used 3.3 vCPU-minutes."]}}